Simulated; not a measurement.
{"formula": "Sc2CoAs", "space_group": "Amm2", "property": "magnetic ground state among collinear orders", "method": {"name": "r²SCAN", "program": "dft", "known_error": "On metals of V to Ni other than oxides and halides in our tests, it told rightly whether a magnet has a net moment or is an antiferromagnet in 82 of 96, made strong magnets' net moments 14% too large on average, and gave moments to 13 of 22 that have no magnetic order. Its competing phases and elements may have used any of our builds. Put on one zero, their energies agreed within 0.13 meV per atom in nine of ten, but about one magnetic run in fifty ended in another state."}, "notes": ["The moments are spins alone, and a site's is that within a sphere whose radius is about 0.4 of its atom's shortest bond.", "A label such as Sc1 counts that element's sites, in the structure's order.", "r²SCAN puts the magnetic metals Cr, Fe and Co too low in energy beside many of their compounds, so one that has been made can seem unstable, most of all where that element is among its competing phases.", "Plain r²SCAN's moments in the antiferromagnetic metals that we tested were about right where the measured ones are large, but 1 to 2 μB too high where those are about 2 μB or less. Plain r²SCAN also gives moments, small or large, to many metals that have no magnetic order."], "caution": "Some of these results are doubtful; see the notes after them.", "structure": {"cell": {"a": 3.938, "b": 3.612, "c": 9.953}, "sites": [["Sc", "2a", 0, 0, 0], ["Sc", "2b", 0.5, 0, 0.2877], ["Co", "2a", 0, 0, 0.731], ["As", "2b", 0.5, 0, 0.5718]], "relaxed_in": "r²SCAN", "starting_structure": "a calculated one from the Alexandria database"}, "values": {"magnetic_order": "antiferromagnetic", "kind_of_order_is_decided_in_this_method": true, "net_moment_μB_per_formula_unit": 0.0, "site_moments_μB": {"Sc1": [0.18, -0.18], "Co": [1.38, -1.38]}, "list_of_orders": [{"order": "spins opposed in none of the Co–Co pairs at 3.64 Å, none at 3.89 Å and half at 5.33 Å", "energy_meV_per_magnetic_atom": -13.8}, {"order": "the ground state's order (spins opposed in none of the Co–Co pairs at 3.64 Å, all at 3.89 Å and half at 5.33 Å)", "energy_meV_per_magnetic_atom": -5.0}, {"order": "parallel spins", "energy_meV_per_magnetic_atom": 0}, {"order": "spins opposed in none of the Co–Co pairs at 3.64 Å, all at 3.89 Å and all at 5.33 Å", "energy_meV_per_magnetic_atom": 0.1}, {"order": "spins opposed in all of the Co–Co pairs at 3.64 Å, none at 3.89 Å and 3/4 at 5.33 Å", "energy_meV_per_magnetic_atom": 83}]}, "ground_state": {"method": "r²SCAN", "program": "dft", "energy_above_hull_meV_per_atom": 89}, "notes_on_the_results": {"notes": ["By their coarse meshes of k-points, the list's energies can be several meV off.", "Spins are parallel out to 3.61 Å, and opposed in all of the Co–Co pairs at 3.94 Å and in none at 5.29 Å. The spins form alternating (100) layers, 3.9 Å apart.", "This is the lowest state found from seven collinear starts. The list's distances and energies, per Co, are from rougher runs with fewer k-points, on the structure relaxed from parallel spins. With the two compared states relaxed and with the full k-points, this state lies 14.4 meV per Co below parallel spins. The order that is lowest in the list ends 0.6 meV per Co above this one. The list leaves out further states, from +83 up."]}}